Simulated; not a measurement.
{"title": "On α-cristobalite SiO₂(101) with 4.9 F per nm², one Si atom takes 1 HCOO in exchange for the surface's halide", "sort": "ligand exchange", "process": "A model of a step in thermal atomic layer etching. Materials and reagents are varied systematically, so this pair needn't be a known or workable etch.", "surface": "α-cristobalite SiO₂(101) with 4.9 F per nm². The reacting atom is one of the top Si atoms, chosen for its bonds to F. It starts with 3 O and 1 F as neighbours, of which 1 F is terminal.", "notation": "Each energy is that of its equation's right side less the left, so it's negative where energy is released. What isn't in square brackets is a gas.", "series": [{"series": "On fluorides and fluorinated surfaces, a metal atom takes 1 HCOO in exchange for the surface's halide", "what_changes": "the surface", "here": "α-cristobalite SiO₂(101) with 4.9 F per nm²"}, {"series": "On α-cristobalite SiO₂(101) with 4.9 F per nm², one Si atom takes 1 of an anionic ligand in exchange for the surface's halide", "what_changes": "the ligand", "here": "HCOO"}], "method": {"slab": "The slab was cut from the bulk crystal, with two sheets of tetrahedra. Its lowest layers are held at the bulk's places, and their cut bonds are capped with H. Its top was annealed with the learned potential PET-MAD-S 1.6, and r²SCAN+rVV10 then chose among several forms. For this record DFT relaxed all but the 40 held atoms of the slab's 104 (Si₃₂H₈O₅₆F₈), in a periodic cell of 12.86 by 12.86 Å at 99° (1.63 nm²) that is 27.5 Å high.", "dft": "Plane-wave PAW DFT in our DFT code, with a cutoff of 570 eV (around which the plane waves fade out), the Γ point alone, Gaussian smearing of 0.02 eV and a dipole correction. Each gas is one molecule in a box, at the same cutoff. Structures were converged on r²SCAN+rVV10's own forces, to 0.03 eV/Å unless a doubt says otherwise, by our optimiser, in which a learned potential only chooses the next point. Each energy is then a single point with a search for lower electronic states, magnetic ones included. The values in HSE06-D3(BJ), rev-vdW-DF2, RPBE and ωB97M-V are such single points on r²SCAN+rVV10's structures, and not those methods' own minima or saddles. RPBE has no dispersion term, so can put a state that dispersion binds, as it does a large adsorbed molecule, far too high.", "search": "Each changed surface was searched with the potential PET-MAD-S 1.6, learned from r²SCAN without spin, with D3(BJ) added, in 144 relaxations from random starts, short hot dynamics, ligands placed anew and hops of anions. Only forms in which every ligand is whole and bonded to the reacting atom, and no other metal atom has moved by over 1.6 Å, were counted. Molecules' shapes and spins were searched with the learned potential OrbMol-v2. DFT relaxed the lowest one or few of each, and its own lowest is given. A lower form may exist."}, "known_errors": ["This sort missed our check against the temperatures at which chlorosilanes and TiCl₄ begin to etch fluoride powders, which tests only an order. Over 17 cases, the energy of an atom's whole removal from one flat face in r²SCAN+rVV10 put 28 of 38 like pairs (74%) in the measured order, where the mark was 75% and chance gives 50%. Those cases rest on seven slabs, and no other ligand or sort of surface was tested.", "A search with twice the effort and another seed led DFT to a form of one of the changed surfaces over 0.1 eV lower in 11 of 46 repeated cases (by up to 1.33 eV). Those repeats were made without any deeper search. On halides, slabs with 1.5 to 2.1 times the atoms changed 12 cases' energies by 0.076 eV on average (2.1% of their mean size), and by at most 0.22. VASP, on the same structures and where it found the same total moments, changed 26 cases' energies by 0.035 eV on average (1.3% of their mean size), and by at most 0.18. A finer k-mesh changed 24 cases' energies by 0.007 eV on average (0.2% of their mean size), and by at most 0.08.", "With two or more ligands on the atom, one search alone can miss a far lower form. ", "Molecules and crystals passed our check of the changes between like cases, against measured or tabulated enthalpies, which include the vibrations that these energies lack. r²SCAN+rVV10's mean errors, with their shares of the enthalpies' mean size, were 0.17 eV (5%) for 19 sublimations of halides, 0.10 eV (9%) for 13 gaseous dimers and adducts, 0.31 eV (33%) for 9 gas reactions that each exchange two to four F for Cl (half of it from InF₃ alone) and 0.33 eV (35%) for 4 reactions that form gaseous acetylacetonates. In the first two groups its values mostly lie above the enthalpies. On r²SCAN+rVV10's structures the four shares were 4, 8, 50 and 52% in HSE06-D3(BJ); 11, 10, 39 and 46% in rev-vdW-DF2; 43, 42, 41 and 53% in RPBE; 4, 5, 35 and 24% in ωB97M-V.", "Energies are electronic ones, extrapolated to no smearing, with no zero-point, thermal or entropy terms and no spin–orbit coupling. They hold for this slab and coverage, and the slab's size wasn't varied for this case.", "These are differences between minima. No barrier was calculated, nor any decomposition of the ligands, and each gas is the one written molecule, though some would condense or form larger ones."], "values": [{"quantity": "energy to take up the last ligand from its acid", "definition": "[the starting surface] + HCOOH → [the surface with 1 HCOO on its Si atom and 1 F fewer] + HF", "eV": {"r²SCAN+rVV10": 0.57, "HSE06-D3(BJ)": 0.52, "rev-vdW-DF2": 0.55, "RPBE": 0.7, "ωB97M-V": 0.51}, "agreement": "The 4 methods with dispersion agree on the sign, and span 0.06 eV, or 11% of r²SCAN+rVV10's value. RPBE, without dispersion, has the same sign as r²SCAN+rVV10."}], "states": {"about": "All of these are r²SCAN+rVV10's, unless a key names another method. An atom's number is its place in the cell, and a bonded neighbour is any atom within about 1.3 times the sum of the covalent radii. A slab's gap and edges are those of the whole thin slab at its k-points, surface states and underside included, so they aren't the material's own. The dipole is the whole cell's, and is positive where its positive end is on top. Numbers differ from state to state. Positions are those of the reacting atom, its ligands and their bonded neighbours, or of the atoms around a vacancy, with the vacuum along +z.", "each": [{"state": "the starting surface", "formula": "Si₃₂H₈O₅₆F₈", "bonded_neighbours_Å": {"Si82": "F102 1.57, O86 1.61, O80 1.61, O58 1.62"}, "bonds_that_tie_it_to_the_surface_Å": {"Si82": [1.61, 1.61, 1.62]}, "bader_charges_e": {"Si82": 3.37}, "gap_eV": {"r²SCAN+rVV10": 7.07, "HSE06-D3(BJ)": 8.23}, "band_edges_from_the_vacuum_eV": {"r²SCAN+rVV10": {"highest_filled": -9.39, "lowest_empty": -2.32}, "HSE06-D3(BJ)": {"highest_filled": -10.29, "lowest_empty": -2.06}}, "dipole_e_Å": -1.07, "positions_Å": "O58 3.66 1.54 11.73; O80 2.19 3.58 12.39; Si82 3.50 2.74 12.79; O86 4.80 3.69 12.83; F102 3.30 2.15 14.23"}, {"state": "the surface with 1 HCOO on its Si atom and 1 F fewer", "formula": "Si₃₂CH₉O₅₈F₇", "other_starts_relaxed_by_dft_lie_higher_by_eV": [0.2], "bonded_neighbours_Å": {"Si82": "O86 1.61, O80 1.61, O58 1.62, O106 1.65"}, "bonds_that_tie_it_to_the_surface_Å": {"Si82": [1.61, 1.61, 1.62]}, "ligands'_bonds_to_metal_atoms_Å": ["HCOO: O106–Si82 1.65"], "rise_from_its_starting_place_Å": 0.0, "bader_charges_e": {"Si82": 3.35, "O104": -1.2, "O106": -1.41, "sum over the ligands": -0.83}, "gap_eV": {"r²SCAN+rVV10": 5.7, "HSE06-D3(BJ)": 6.92}, "band_edges_from_the_vacuum_eV": {"r²SCAN+rVV10": {"highest_filled": -7.82, "lowest_empty": -2.11}, "HSE06-D3(BJ)": {"highest_filled": -8.77, "lowest_empty": -1.84}}, "dipole_e_Å": -0.89, "positions_Å": "O58 3.66 1.55 11.72; O80 2.19 3.60 12.37; Si82 3.49 2.75 12.79; O86 4.81 3.67 12.84; O104 2.90 3.96 15.36; C105 2.96 2.76 15.35; O106 3.25 2.02 14.25; H107 2.79 2.11 16.22"}, {"state": "HCOOH", "formula": "CH₂O₂", "bonded_neighbours_Å": {"H1": "O2 0.97"}, "bader_charges_e": {"H1": 0.59, "O4": -1.21}}, {"state": "HF", "formula": "HF", "bonded_neighbours_Å": {"H1": "F2 0.92"}, "bader_charges_e": {"H1": 0.72, "F2": -0.72}}]}, "run_times": ["r²SCAN+rVV10 relaxation in our DFT code, with the learned potential PET-MAD choosing the steps, 3 runs (104 to 107 atoms): 38 to 105 s each on 16 vCPUs (AMD EPYC, Intel Xeon).", "r²SCAN+rVV10 single point in our DFT code, with a search for lower electronic states, 3 runs (104 to 107 atoms): 58 to 119 s each on 16 vCPUs (AMD EPYC, Intel Xeon).", "search for low forms with the learned potential PET-MAD and D3(BJ) (104 atoms): 2,280 s on 32 vCPUs (AMD EPYC).", "rev-vdW-DF2 single point in our DFT code, with a search for lower electronic states, 2 runs (104 to 107 atoms): 32 to 64 s each on 16 vCPUs (AMD EPYC, Intel Xeon).", "RPBE single point in our DFT code, with a search for lower electronic states, 2 runs (104 to 107 atoms): 24 to 108 s each on 16 vCPUs (AMD EPYC, Intel Xeon).", "HSE06-D3(BJ) single point in our DFT code, with a search for lower electronic states, 2 runs (104 to 107 atoms): 127 to 264 s each on 16 vCPUs (AMD EPYC).", "ωB97M-V single point in our DFT code, with a search for lower electronic states, 2 runs (104 to 107 atoms): 360 to 1,050 s each on 16 vCPUs (AMD EPYC, Intel Xeon).", "search for low forms with the learned potential PET-MAD and D3(BJ) (107 atoms): 1,190 s on 16 vCPUs (AMD EPYC).", "search for a molecule's low forms with the learned potential OrbMol-v2, 2 runs (2 to 5 atoms): 11 to 16 s each on 8 vCPUs (AMD EPYC).", "r²SCAN+rVV10 relaxation of a molecule in our DFT code, with the learned potential OrbMol-v2 choosing the steps, 2 runs (2 to 5 atoms): 12 to 16 s each on 16 vCPUs (AMD EPYC).", "r²SCAN+rVV10 single point of a molecule in our DFT code, with a search for lower electronic states, 2 runs (2 to 5 atoms): 32 to 40 s each on 8 vCPUs (AMD EPYC).", "rev-vdW-DF2 single point of a molecule in our DFT code, with a search for lower electronic states, 2 runs (2 to 5 atoms): 18 to 21 s each on 8 vCPUs (AMD EPYC).", "RPBE single point of a molecule in our DFT code, with a search for lower electronic states, 2 runs (2 to 5 atoms): 9 to 13 s each on 8 vCPUs (AMD EPYC).", "HSE06-D3(BJ) single point of a molecule in our DFT code, with a search for lower electronic states, 2 runs (2 to 5 atoms): 19 to 28 s each on 8 vCPUs (AMD EPYC).", "ωB97M-V single point of a molecule in our DFT code, with a search for lower electronic states, 2 runs (2 to 5 atoms): 66 to 72 s each on 8 vCPUs (AMD EPYC)."]}